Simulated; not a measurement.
{"formula": "NaAuF6", "space_group": "R-3", "property": "relaxed structure and formation energy", "method": {"name": "r²SCAN", "program": "our DFT code", "known_error": "On oxides and halides in our tests, it missed measured formation enthalpies by 0.07 eV per atom and volumes by 1% on average. Its competing phases and elements may have used any of our builds. Put on one zero, their energies agreed within 0.13 meV per atom in nine of ten, but about one magnetic run in fifty ended in another state."}, "notes": ["A learned potential took the relaxation's first steps, and DFT finished it. No distortion of lower symmetry was looked for, except any that an order of spins or orbitals brings, so the crystal may be unstable against one.", "The values with spin–orbit coupling rest on a further run, with no atom moved. All the others leave it out. In our tests on six compounds, our DFT code and VASP differed by 0.01 eV per atom on average in the coupling's effect on the formation energy.", "The hull is built from a list of measured and predicted phases of these elements, in the same method. Most of those were relaxed by a learned potential and then loosely by DFT, which in a few left the potential's cell as it was.", "In our tests the cohesive energies of 22 transition metals missed by 0.4 eV per atom on average, and a compound carries its elements' errors in proportion.", "The formation energy is relative to bcc Na, fcc Au and F₂ molecules.", "In our tests on compounds of Rh, Ir, Pd, Pt or Au with oxygen or a halogen, the gap in r²SCAN was typically 30 to 50% narrower than HSE06's, which may itself be too wide."], "structure": {"cell": {"a": 5.159, "c": 14.839}, "sites": [["Na", "3a", 0, 0, 0], ["Au", "3b", 0, 0, 0.5], ["F", "18f", 0.0113, 0.3055, 0.4248]], "relaxed_in": "r²SCAN", "before_relaxation": {"source": "a calculated one from the Alexandria database", "space_group": "R-3", "cell": {"a": 5.307, "c": 14.965}, "sites": [["Na", "3a", 0, 0, 0], ["Au", "3b", 0, 0, 0.5], ["F", "18f", 0.013, 0.3043, 0.4239]]}}, "values": {"formation_energy_eV_per_atom": -1.63, "energy_above_hull_meV_per_atom": 0, "cohesive_energy_eV_per_atom": 2.85, "band_gap_eV": 2.89, "gap_is_direct": true, "least_direct_gap_eV": 2.89, "density_g_per_cm3": 4.86, "volume_Å3_per_atom": 14.25, "magnetic_order": "none", "formation_energy_with_spin_orbit_eV_per_atom": -1.664, "band_gap_with_spin_orbit_eV": 2.84, "least_direct_gap_with_spin_orbit_eV": 2.84, "dimensions_of_bonding": 3, "is_polar": false, "nearest_neighbours_Å": {"Au–F": 1.91, "Na–F": 2.3}, "neighbours": {"Na": "6 F at 2.30 Å [NaF₆ octahedron]", "Au": "6 F at 1.91 Å [AuF₆ octahedron]", "F": "1 Au at 1.91 Å and 1 Na at 2.30 Å"}, "shortest_distances_of_other_pairs_Å": {"Na–Au": 3.87}, "lowest_mixture_of_other_formulas": [{"formula": "NaAuF4", "space_group": "I4/mcm", "share_of_atoms": 0.75, "formation_energy_eV_per_atom": -1.915, "structure_is_from": "the Materials Project"}, {"formula": "F2", "space_group": "C2/c", "share_of_atoms": 0.25, "formation_energy_eV_per_atom": -0.048, "structure_is_from": "the Materials Project"}], "energy_above_that_mixture_meV_per_atom": -182}, "notes_on_the_results": {"notes": ["Through its 6 F, Na shares corners with 6 Au. Through its 6 F, Au shares corners with 6 Na.", "Another structure of this formula, one built by analogy with a form of KAuF₆, in space group R-3m, lies 37 meV per atom above the crystal.", "The relaxed crystal is itself among the listed phases, one built by analogy with a form of LiAuF₆.", "No moments survive from a start with parallel spins.", "The band gap is direct, at the zone-boundary point k = (0, 0.5, 1). Here k is in the reciprocal axes of the conventional cell."]}, "run_times": {"relaxation_and_ground_state": ["The learned potential PET-MAD, first guess at the structure, which DFT may not use (8 atoms): 14 s on 4 vCPUs (Intel Xeon).", "Our DFT code, r²SCAN single point, 3 runs (8 atoms): from 4 s (4×4×4 k-mesh) to 7 s (98 k-points, spin-polarised) on 4 vCPUs (Intel Xeon), summing to 16 s.", "Our DFT code, r²SCAN relaxation (8 atoms, 98 k-points, 7 steps): 8 s on 4 vCPUs (Intel Xeon).", "Our DFT code, r²SCAN single point with band energies, 2 runs (8 atoms, 98 k-points): 5 s (bands at 7 k-points) and 10 s (bands at 92 k-points) on 4 vCPUs (Intel Xeon).", "Our DFT code, r²SCAN+SOC single point with band energies (8 atoms, 4×4×4 k-mesh, bands at 7 k-points): 9 s on 4 vCPUs (Intel Xeon).", "Together these used 4.1 vCPU-minutes."]}}